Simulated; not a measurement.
{"formula": "WO2F2", "space_group": "Cc", "property": "spin–orbit splittings at the band edges", "method": {"name": "r²SCAN with spin–orbit coupling", "program": "dft", "known_error": "In our tests on 11 semiconductors with no atom heavier than tellurium, r²SCAN's split-off energies were typically 5% under the measured ones (in Carrier and Wei, arXiv:cond-mat/0403409), while its gaps are usually too narrow, and its spin splittings have had only one test against measurement (Sakano et al., arXiv:1205.3005)."}, "notes": ["The bands, and so the gap, were made self-consistent with spin–orbit coupling, with no atom moved.", "Coordinates of k are in the reciprocal axes of the conventional cell.", "The remaining notes are on the crystal's structure and ground state.", "The gap in r²SCAN+rVV10 is typically 20 to 30% too narrow, by our tests."], "structure": {"cell": {"a": 9.165, "b": 3.885, "c": 7.659, "beta": 114.66}, "sites": [["W", "4a", 0, 0.0606, 0], ["O", "4a", 0.0001, 0.0071, 0.2282], ["O", "4a", 0, 0.4917, 0.4801], ["F", "4a", 0.2183, 0.0084, 0.575], ["F", "4a", 0.2818, 0.4904, 0.857]], "relaxed_in": "r²SCAN+rVV10", "starting_structure": "a calculated one from the Open Quantum Materials Database"}, "values": {"r²SCAN_gap_without_the_coupling_eV": 2.91, "r²SCAN_gap_with_the_coupling_eV": 2.82, "valence_top_at": "near k = (0.42, 0.5, 0)", "conduction_bottom_at": "near k = (0.52, 0.06, 0)", "valence_spin_splitting_meV": 0, "valence_spin_splitting_coefficient_α_eV_Å": "under 0.05", "conduction_spin_splitting_meV": 140}, "ground_state": {"method": "r²SCAN+rVV10", "program": "dft", "energy_above_hull_meV_per_atom": 0, "magnetic_order": "none"}, "notes_on_the_results": {"notes": ["Without the coupling, neither edge is a threefold level that lies clear of the other bands, so no split-off energy is given.", "Spins at the valence edge: the band's two branches lie within 1 meV of each other. Near the zone-boundary point k = (0.5, 0.5, 0) they have no splitting that is linear in k, or one with a coefficient under 0.05 eV Å. The fit gives about 0.014, which is too small to be resolved here.", "Spins at the conduction edge: the band's two branches lie 142 meV apart, with their spins along [2 0 1]. The edge is a valley away from the k-points at which time reversal makes them meet, so it has no linear coefficient. Of such points the band comes nearest to the edge at Γ, 43 meV higher, near which its branches part by 2αk, with α of 0.76 eV Å along [0 1 0] and next to nothing across it."]}, "run_times": {"this_property": ["r²SCAN single point, 2 runs (10 atoms): 6 s (81 k-points) and 15 s (288 k-points) on 4 vCPUs (AMD EPYC).", "r²SCAN single point with band energies, 2 runs (10 atoms, 81 k-points): 11 s (bands at 28 k-points) and 24 s (bands at 154 k-points) on 4 vCPUs (AMD EPYC).", "r²SCAN+SOC single point with band energies (10 atoms, 81 k-points, with a search for the band edges over many further k-points): 18 s on 16 vCPUs (Intel Xeon).", "Together these used 8.5 vCPU-minutes."]}}